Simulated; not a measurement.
{"formula": "BaCa2WN4", "space_group": "Pmn2_1", "property": "Bader charges", "method": {"name": "r²SCAN, with Bader's analysis of the density", "program": "our DFT code", "known_error": "In our tests on over 100 crystals, our DFT code's and VASP's mean charges of an element differed by 0.01 e in the median, and by about 0.3 e at most, in perchlorates, where our DFT code's match a calculation with all the electrons."}, "notes": ["A Bader charge is not an oxidation state: in a salt it's usually smaller, and in an alloy it also counts how the atoms share the space.", "Our own script averages the atoms' charges, and gives any maximum of the density on a bond between two like atoms of a non-metal or metalloid to those atoms.", "The values leave out spin–orbit coupling.", "The remaining notes are on the crystal's structure and ground state.", "The gap in r²SCAN is typically 20 to 30% too narrow, by our tests."], "structure": {"cell": {"a": 7.958, "b": 6.322, "c": 5.859}, "sites": [["Ba", "2a", 0, 0.1558, 0], ["Ca", "4b", 0.2452, 0.3281, 0.4891], ["W", "2a", 0, 0.8058, 0.4744], ["N", "2a", 0, 0.102, 0.5149], ["N", "2a", 0, 0.766, 0.1588], ["N", "4b", 0.195, 0.6808, 0.5943]], "relaxed_in": "r²SCAN", "starting_structure": "a calculated one from the Alexandria database"}, "values": {"mean_charges_e": {"Ba": 1.41, "Ca": 1.49, "W": 2.38, "N": -1.69}, "mean_basin_volumes_Å3": {"Ba": 27.1, "Ca": 13.7, "W": 13.1, "N": 19.9}}, "ground_state": {"method": "r²SCAN", "program": "our DFT code", "energy_above_hull_meV_per_atom": 44, "magnetic_order": "none"}, "notes_on_the_results": {"notes": ["The remaining notes are on the crystal's structure and ground state.", "The crystal lies 44 meV per atom above another structure of this formula, one from the Materials Project in space group Pbca."]}, "run_times": {"this_property": ["Our DFT code, r²SCAN single point with Bader charges (16 atoms, 144 k-points): 35 s on 4 vCPUs (AMD EPYC)."]}}